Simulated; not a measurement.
{"formula": "Cr3Fe2Si2", "space_group": "R3m", "property": "Bader charges", "method": {"name": "r²SCAN, with Bader's analysis of the density", "program": "our DFT code", "known_error": "In our tests on over 100 crystals, our DFT code's and VASP's mean charges of an element differed by 0.01 e in the median, and by about 0.3 e at most, in perchlorates, where our DFT code's match a calculation with all the electrons."}, "notes": ["Sites are numbered by element in the order of the structure's list, and are given only where an element's atoms differ by 0.05 e or more.", "A Bader charge is not an oxidation state: in a salt it's usually smaller, and in an alloy it also counts how the atoms share the space.", "Our own script averages the atoms' charges, and gives any maximum of the density on a bond between two like atoms of a non-metal or metalloid to those atoms.", "Electrons between the atoms, as in an electride, count as an atom's unless the density has a maximum there.", "The remaining notes are on the crystal's structure and ground state.", "r²SCAN puts the magnetic metals Cr, Fe and Co too low in energy beside many of their compounds, so one that has been made can seem unstable, most of all where that element is among its competing phases.", "r²SCAN can give a metal moments that are too large, or that the real one lacks, and can choose the wrong order."], "structure": {"cell": {"a": 3.958, "c": 17.356}, "sites": [["Cr", "3a", 0, 0, 0], ["Cr", "3a", 0, 0, 0.2836], ["Cr", "3a", 0, 0, 0.5717], ["Fe", "3a", 0, 0, 0.1416], ["Fe", "3a", 0, 0, 0.718], ["Si", "3a", 0, 0, 0.4246], ["Si", "3a", 0, 0, 0.8555]], "relaxed_in": "r²SCAN", "starting_structure": "a calculated one from the Open Quantum Materials Database"}, "values": {"mean_charges_e": {"Cr": 0.36, "Fe": -0.36, "Si": -0.18}, "charges_of_unlike_sites_e": {"Cr1": 0.45, "Cr2": 0.29, "Cr3": 0.34, "Si1": -0.1, "Si2": -0.25}, "mean_basin_volumes_Å3": {"Cr": 10.3, "Fe": 11.4, "Si": 12.3}}, "ground_state": {"method": "r²SCAN", "program": "our DFT code", "energy_above_hull_meV_per_atom": 134, "magnetic_order": "ferrimagnetic"}, "run_times": {"this_property": ["Our DFT code, r²SCAN single point with Bader charges (7 atoms, 1,350 k-points, spin-polarised): 2.8 min on 4 vCPUs (AMD EPYC)."]}}